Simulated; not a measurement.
{"material": "AuSn₄ with Zn on 1 of 4 Au sites and Ga on 8 of 16 Sn sites", "family": "alloyed compounds of solder joints and wire bonds", "design": {"compound": "AuSn4", "pad_additive": "Zn", "pad_percent": 10, "solder_additive": "Ga", "solder_percent": 50}, "formula": "Au3ZnSn8Ga8", "started_from": "a measured structure of the plain compound (Journal of the Less Common Metals, 1984; Crystallography Open Database 1510307)", "space_group_of_that_start": "Aea2", "method": "r²SCAN, at 0 K, with the cell and atoms relaxed and without spin–orbit coupling", "check_against_measurements": {"summary": "For plain compounds the change of volume passed its check against diffraction, where differences between two missed by 1.6 percentage points (root mean square, 106 crystals), or 2.1 for those of Fe and Co (19). So did an additive's effect on it in alloys without Fe or Co, missing by 0.8 in 10 series. The heat was compared with calorimetry on 52 crystals, and on 11 additions, whose effects it missed by 3.7 kJ for each mole of atoms, against a bar of 2.5, and the energy above rivals is unchecked.", "properties": {"change of volume": {"bar": "missed, with an error in an additive's effect of 1.01 percentage points in alloys with Fe or Co, the only ones that missed, against a bar of 1 and 1.7 for predicting no change", "least_change_taken_as_resolved": "2.2 percentage points"}, "heat of reaction": {"bar": "missed, with an error in a change of 11 kJ for each mole of atoms, against a bar of 8 and 27 for predicting no change", "least_change_taken_as_resolved": "11.1 kJ/mol of atoms"}}}, "warnings": "The compound is in the lowest of the ordered structures that were tried, which isn't always the one that is known, and it may form only when hot or under pressure. Most measured compounds of Cu, Ni, Fe and Co give out more heat than is calculated, so a positive heat needn't mean that one doesn't form. The rivals are the elements and a list of binary compounds, calculated in the same way, with no solid solutions or ternary compounds. Phonons aren't tested.", "volume_change_on_forming_from_the_solid_elements_percent": -1.74, "heat_of_formation_kJ_per_mole_of_atoms": -1.98, "energy_above_its_rivals_kJ_per_mole_of_atoms": 7.86, "rivals_lowest_mixture_by_shares_of_the_atoms": {"Sn": 0.4, "Ga": 0.133, "AuGa2": 0.4, "AuZn3": 0.067}, "largest_move_of_an_atom_on_relaxing_angstrom": 0.41, "largest_strain_of_the_cells_shape_percent": 4.0, "passes_the_test_of_stability": true, "test_of_stability": "On relaxing, no atom moves by over 0.6 Å and the cell's shape strains by at most 12%. The crystal also lies at most 5 kJ for each mole of atoms above its rivals, or, if the compound without additives already lies above its own rivals, at most 5 kJ more than that.", "volume_cubic_angstrom_per_atom": 21.67, "density_g_per_cm3": 8.29, "structure_before_relaxing": {"cell_angstrom": [[6.395, 0.0, 0.0], [3.0251, 8.2573, 0.0], [3.0251, -1.1025, 8.1834]], "symbols": ["Au", "Au", "Ga", "Ga", "Sn", "Sn", "Sn", "Sn", "Ga", "Ga", "Au", "Zn", "Ga", "Ga", "Sn", "Sn", "Sn", "Sn", "Ga", "Ga"], "fractional_positions": [[0.0, 0.0, 0.0], [0.0, 0.5, -0.0], [0.2416, 0.1913, 0.0274], [0.2416, 0.6879, 0.8518], [0.2416, 0.5274, 0.1913], [0.2416, 0.3518, 0.6879], [0.7182, 0.48695, 0.31815], [0.7182, 0.65395, 0.82275], [0.7182, 0.31815, 0.98695], [0.7182, 0.82275, 0.15395], [0.0, 0.5, 0.5], [0.0, -0.0, 0.5], [0.2416, 0.6913, 0.5274], [0.2416, 0.1879, 0.3518], [0.2416, 0.0274, 0.6913], [0.2416, 0.8518, 0.1879], [0.7182, 0.98695, 0.81815], [0.7182, 0.15395, 0.32275], [0.7182, 0.81815, 0.48695], [0.7182, 0.32275, 0.65395]]}, "structure_after_relaxing": {"cell_angstrom": [[6.257, 0.1372, 0.1384], [3.1459, 8.4422, 0.0792], [3.1108, -1.0432, 8.3401]], "symbols": ["Au", "Au", "Ga", "Ga", "Sn", "Sn", "Sn", "Sn", "Ga", "Ga", "Au", "Zn", "Ga", "Ga", "Sn", "Sn", "Sn", "Sn", "Ga", "Ga"], "fractional_positions": [[-0.02781, 0.00536, 0.00609], [-0.00215, 0.50019, 0.00101], [0.19112, 0.19577, 0.05526], [0.19374, 0.70487, 0.84875], [0.29259, 0.5036, 0.17346], [0.29456, 0.34957, 0.68107], [0.68147, 0.50221, 0.33338], [0.6778, 0.65991, 0.82874], [0.78113, 0.3084, 0.95324], [0.77572, 0.80179, 0.15632], [-0.0251, 0.50816, 0.50719], [-0.01515, 0.00394, 0.50423], [0.18971, 0.70249, 0.55531], [0.18428, 0.20504, 0.3508], [0.28669, 0.01073, 0.67222], [0.28431, 0.84634, 0.18554], [0.67584, 0.99968, 0.83328], [0.6749, 0.16089, 0.32522], [0.78044, 0.81036, 0.4498], [0.78434, 0.3011, 0.65948]]}, "additives_sites": "One ordered arrangement, the lowest that the learned potential PET-MAD found on relaxing candidates. It also gave the starting volume.", "run_times": ["search of arrangements with the learned potential PET-MAD (20 atoms): 101 s on 16 vCPUs (Intel Xeon).", "r²SCAN relaxation of the cell (20 atoms): 1,960 s on 16 vCPUs (Intel Xeon).", "r²SCAN relaxation of the cell (20 atoms): 459 s on 60 vCPUs (AMD EPYC).", "r²SCAN bands in the DFT code (20 atoms): 126 s on 60 vCPUs (Intel Xeon)."]}